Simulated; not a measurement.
{"formula": "Ti4VCo3", "space_group": "Pmmm", "property": "optical response and colour of a metal", "method": {"name": "r²SCAN", "program": "dft", "known_error": "In our tests on 21 metals, its reflectance near 633 nm missed the measured one by 4 percentage points in the median, but by 19 to 28 in copper, TiN and AuAl₂, and in an earlier test by 38 in VN."}, "notes": ["The spectrum is that of independent particles, without local fields or spin–orbit coupling. The free electrons' damping isn't calculated, but taken as 0.1 eV. The transitions between bands are smeared by 0.1 eV, and their lifetimes, which would smooth peaks and dips, are left out.", "A reflectance is a flat surface's at normal incidence, and the colour is that of its mirror reflection in daylight. They and ε are means over polarisations. The film is free-standing and has that mean ε, and the sunlight is AM1.5G. The sphere is far smaller than the wavelength, and a value for a range is a mean over photon energy.", "These are the figures of the magnetic order that is given, and can change much with that order. The plasma energy and colour can be far off if the moments are false.", "The lowest plasmon is taken as the first energy at which ε₁ rises through zero with an ε₂ under 2, or under 5 if that zero is sharp. The strongest peak of energy loss can lie far higher. Over 8 eV ε₁ often grazes zero, so the plasmon can be many eV wide, and another zero could have counted. Its energy hasn't been tested against measurement.", "The remaining notes are on the crystal's structure and ground state.", "r²SCAN puts the magnetic metals Cr, Fe and Co too low in energy beside many of their compounds, so one that has been made can seem unstable, most of all where that element is among its competing phases.", "r²SCAN can give a metal moments that are too large, or that the real one lacks, and can choose the wrong order."], "values": {"unscreened_plasma_energy_of_free_electrons_eV": 3.37, "least_unscreened_plasma_energy_over_polarisations_eV": 2.99, "polarisation_of_plasmon_and_onset": "along a", "lowest_plasmon_eV": 15.58, "interband_onset_eV": null, "reflectance_percent": {"450 nm": 55, "550 nm": 52, "633 nm": 51, "650 nm": 51}, "permittivity_at_633_nm": {"ε1": 11, "ε2": 23}, "interband_ε2": {"0.5 eV": 58, "0.75 eV": 33, "1 eV": 23, "1.25 eV": 22, "1.5 eV": 23, "2 eV": 23, "3 eV": 25, "5 eV": 8.5}, "colour_CIELAB": {"L*": 77, "a*": 1, "b*": -2, "C*": 2}, "sunlight_absorbed_by_an_opaque_piece_percent": 46, "daylight_through_a_10_nm_film_percent": 18, "width_of_hyperbolic_range_eV": 0.0, "absorption_of_a_small_sphere_in_water_um2_per_um3": {"400 to 700 nm": 8.8, "700 to 1350 nm": 4.7}, "mean_interband_ε2_from_800_to_2500_nm": 29}, "structure": {"cell": {"a": 3.042, "b": 4.26, "c": 8.568}, "sites": [["Ti", "1a", 0, 0, 0], ["Ti", "1c", 0, 0, 0.5], ["Ti", "2r", 0, 0.5, 0.2583], ["V", "1f", 0.5, 0.5, 0], ["Co", "1h", 0.5, 0.5, 0.5], ["Co", "2s", 0.5, 0, 0.2521]], "relaxed_in": "r²SCAN", "starting_structure": "a calculated one from the Alexandria database"}, "ground_state": {"method": "r²SCAN", "program": "dft", "energy_above_hull_meV_per_atom": 32, "magnetic_order": "ferrimagnetic"}, "notes_on_the_results": {"notes": ["The free electrons' plasma energy is 3.37 eV (3.6 along a, 3.5 along b and 3.0 along c). The plasmon is given for light polarised along a, where the crystal conducts best. That polarisation's ε₁ first rises through zero at 0.88 eV, but with an ε₂ of 26 that is too damped to count as a plasmon. The lowest zero that is sharp, or has little loss, is the plasmon at 15.58 eV.", "For light polarised along a, the ε₂ of the transitions between bands is already over 1 at 0.3 eV, the lowest energy that is looked at, so no onset is given. A clear window, in which it stays under 1 just above the plasmon, is looked for only where the plasmon lies under 5 eV.", "The absorption of a small sphere of it in water has no strong, clear peak between 0.5 and 5 eV, but rises to 55 μm² per μm³ by 5 eV. The sphere's plasmon needs ε₁ near −3.5 and a small ε₂.", "From 0.88 eV to 1.04 eV, ε₁ is negative for one polarisation and positive for another, and that is the widest of several such stretches. But to count as hyperbolic it has to be larger in size than ε₂ in both, and no such range is 0.05 eV wide. Within that stretch it comes nearest at 0.96 eV, where ε is 3.4 + 23i along a, 1.7 + 24i along b and −3.7 + 29i along c."]}, "run_times": {"this_property": ["r²SCAN single point with independent-particle optics (8 atoms, 800 k-points, 400-point k-mesh for the optics, 134 bands, k·p interpolation between the k-points, spin-polarised): 73 s on 16 vCPUs (AMD EPYC)."]}}